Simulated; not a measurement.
{"formula": "C18H12CuN6S4", "space_group": "P-1", "property": "magnetic ground state among collinear orders", "method": {"name": "r²SCAN+rVV10", "program": "dft", "known_error": "On insulators without a U in our tests, it told rightly whether a magnet has a net moment or is an antiferromagnet in 124 of 135, missed measured ordered moments by 0.4 μB on average, and gave an order to 9 of 22 that really have none. Its competing phases and elements may have used any of our builds. Put on one zero, their energies agreed within 0.13 meV per atom in nine of ten, but about one magnetic run in fifty ended in another state."}, "notes": ["The moments are spins alone, and a site's is that within a sphere whose radius is about 0.4 of its atom's shortest bond.", "A label such as S1 counts that element's sites, in the structure's order.", "Without a U, the gap in r²SCAN+rVV10 of a compound with moments on an open d shell can be several times too narrow."], "caution": "Some of these results are doubtful; see the notes after them.", "values": {"magnetic_order": "ferromagnetic", "kind_of_order_is_decided_in_this_method": false, "net_moment_μB_per_formula_unit": 1.0, "magnetisation_T": 0.023, "site_moments_μB": {"Cu": 0.41, "S1": 0.05, "S2": 0.05}, "list_of_orders": [{"order": "spins opposed in none of the Cu–Cu pairs at 7.42 Å, all at 8.95 Å and all at 9.21 Å", "energy_meV_per_magnetic_atom": -0.1}, {"order": "spins opposed in none of the Cu–Cu pairs at 7.42 Å, none at 8.95 Å and all at 9.21 Å", "energy_meV_per_magnetic_atom": -0.1}, {"order": "spins opposed in none of the Cu–Cu pairs at 7.42 Å, all at 8.95 Å and none at 9.21 Å", "energy_meV_per_magnetic_atom": 0.0}, {"order": "parallel spins", "energy_meV_per_magnetic_atom": 0}, {"order": "spins opposed in all of the Cu–Cu pairs at 7.42 Å, none at 8.95 Å and all at 9.21 Å", "energy_meV_per_magnetic_atom": 0.2}]}, "structure": {"cell": {"a": 7.424, "b": 8.954, "c": 9.211, "alpha": 115.76, "beta": 95.1, "gamma": 108.2}, "sites": [["Cu", "1a", 0, 0, 0], ["C", "2i", 0.1551, 0.4848, 0.27], ["C", "2i", 0.1741, 0.7729, 0.4631], ["C", "2i", 0.2223, 0.4592, 0.3983], ["C", "2i", 0.2428, 0.7534, 0.5951], ["C", "2i", 0.263, 0.1911, 0.8342], ["C", "2i", 0.2669, 0.5949, 0.562], ["C", "2i", 0.3227, 0.2566, 0.7249], ["C", "2i", 0.3988, 0.2057, 0.9576], ["C", "2i", 0.3991, 0.6982, 0.0147], ["N", "2i", 0.1328, 0.6391, 0.3063], ["N", "2i", 0.2331, 0.6153, 0.989], ["N", "2i", 0.3646, 0.3025, 0.6281], ["H", "2i", 0.0829, 0.6554, 0.2091], ["H", "2i", 0.117, 0.3877, 0.1385], ["H", "2i", 0.1488, 0.8899, 0.4753], ["H", "2i", 0.2412, 0.3355, 0.3705], ["H", "2i", 0.2762, 0.8602, 0.7219], ["H", "2i", 0.3212, 0.576, 0.6632], ["S", "2i", 0.0129, 0.0826, 0.7992], ["S", "2i", 0.3307, 0.1092, 0.081]], "relaxed_in": "r²SCAN+rVV10", "starting_structure": "a measured one from the Crystallography Open Database"}, "ground_state": {"method": "r²SCAN+rVV10", "program": "dft", "energy_above_hull_meV_per_atom": 289}, "notes_on_the_results": {"notes": ["By their coarse meshes of k-points, the list's energies can be several meV off.", "The magnetic order is undecided, since the lowest states are too close to rank with confidence. One of them has opposed spins and no net moment, and the values are for another. The spins lie 7.4 Å or more apart and hardly couple, so they would be paramagnetic at all but the lowest temperatures.", "No state is clearly lower than this one, of those found from nine collinear starts. The list's distances and energies, per Cu, are from rougher runs with fewer k-points, on the structure relaxed from parallel spins. With the full k-points, and relaxed only where that promised a gain, the best other state lies 0.2 meV per Cu lower. That is so slight that parallel spins are shown by convention. In the rougher runs, an opposed order at +0.2 meV per Cu has a gap in r²SCAN+rVV10 that is 0.07 eV wider than parallel spins'. The list leaves out further states, from +0.2 up."]}}